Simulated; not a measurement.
{"formula": "Na2Mg2P3O9N", "space_group": "P2_13", "property": "electric field gradients and quadrupole couplings", "method": {"name": "r²SCAN", "program": "dft", "known_error": "In our tests on 74 crystals, 83 quadrupole couplings of various elements lay typically 10% from the measured ones, and within 25% four times in five, though small ones can be far off."}, "notes": ["The gradients are for atoms at rest. Vzz is the tensor's principal value of largest size. A coupling is the size of eQVzz/h, for the isotope's tabulated quadrupole moment Q (Stone, IAEA, INDC(NDS)-0833, 2021). A site's number counts its element's sites in the structure's order.", "The remaining notes are on the crystal's structure and ground state.", "The gap in r²SCAN is typically 20 to 30% too narrow, by our tests."], "structure": {"cell": {"a": 9.238}, "sites": [["Na", "4a", 0.0377, 0.0377, 0.0377], ["Na", "4a", 0.7942, 0.7942, 0.7942], ["Mg", "4a", 0.3983, 0.3983, 0.3983], ["Mg", "4a", 0.5768, 0.5768, 0.5768], ["P", "12b", 0.0908, 0.261, 0.3415], ["O", "12b", 0.0041, 0.1333, 0.3993], ["O", "12b", 0.0132, 0.8711, 0.222], ["O", "12b", 0.0481, 0.806, 0.8263], ["N", "4a", 0.1994, 0.1994, 0.1994]], "relaxed_in": "r²SCAN", "starting_structure": "a measured one from the Crystallography Open Database"}, "values": {"sites": {"Na1": {"Vzz_1e21_V_per_m2": 1.05, "asymmetry": 0.0, "Vzz_axis": "along ⟨111⟩", "isotope": "23Na", "quadrupole_coupling_size_MHz": 2.65, "highest_NQR_line_MHz": 1.32}, "Na2": {"Vzz_1e21_V_per_m2": -0.47, "asymmetry": 0.0, "Vzz_axis": "along ⟨111⟩", "isotope": "23Na", "quadrupole_coupling_size_MHz": 1.18, "highest_NQR_line_MHz": 0.59}, "Mg1": {"Vzz_1e21_V_per_m2": -0.57, "asymmetry": 0.0, "isotope": "25Mg", "quadrupole_coupling_size_MHz": 2.75, "highest_NQR_line_MHz": 0.826}, "Mg2": {"Vzz_1e21_V_per_m2": 0.196, "asymmetry": 0.0, "isotope": "25Mg", "quadrupole_coupling_size_MHz": 0.945, "highest_NQR_line_MHz": 0.284}, "P": {"Vzz_1e21_V_per_m2": 4.55, "asymmetry": 0.27}, "O1": {"Vzz_1e21_V_per_m2": 8.77, "asymmetry": 0.35, "isotope": "17O", "quadrupole_coupling_size_MHz": 5.43, "highest_NQR_line_MHz": 1.59}, "O2": {"Vzz_1e21_V_per_m2": 8.41, "asymmetry": 0.35, "isotope": "17O", "quadrupole_coupling_size_MHz": 5.21, "highest_NQR_line_MHz": 1.53}, "O3": {"Vzz_1e21_V_per_m2": 8.63, "asymmetry": 0.06, "isotope": "17O", "quadrupole_coupling_size_MHz": 5.34, "highest_NQR_line_MHz": 1.6}, "N": {"Vzz_1e21_V_per_m2": -7.3, "asymmetry": 0.0, "isotope": "14N", "quadrupole_coupling_size_MHz": 3.61, "highest_NQR_line_MHz": 2.7}}}, "ground_state": {"method": "r²SCAN", "program": "dft", "energy_above_hull_meV_per_atom": 0, "magnetic_order": "none"}, "run_times": {"this_property": ["r²SCAN single point with electric field gradients (68 atoms, 54 k-points): 20 s on 16 vCPUs (AMD EPYC)."]}}